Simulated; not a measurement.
{"formula": "Ti3SnH", "space_group": "Pm-3m", "property": "magnetic ordering temperature, exchange couplings and magnons", "method": {"name": "r²SCAN linear response, with a classical Monte Carlo", "program": "The DFT code and UppASD 6.0.2"}, "notes": ["The spins are turned slightly, with all the electrons free to relax, and the energy is mapped on E = −Σ J e·e over pairs of unit vectors, so a positive J favours parallel spins.", "The model leaves out anisotropy, which can hold a collinear order against a small gain.", "The Curie–Weiss temperature is much rougher than an ordering temperature, and can have the wrong sign where couplings compete.", "A coupling's neighbours are the number of such pairs that an atom of its first site has, on average.", "The values leave out spin–orbit coupling."], "caution": "Some of these results are doubtful; see the notes after them.", "structure": {"cell": {"a": 4.167}, "sites": [["Ti", "3c", 0, 0.5, 0.5], ["Sn", "1a", 0, 0, 0], ["H", "1b", 0.5, 0.5, 0.5]], "relaxed_in": "r²SCAN", "starting_structure": "a calculated one from the Materials Project"}, "values": {"neel_temperature_K": null, "mean_field_temperature_K": null, "curie_weiss_temperature_K": -4.4, "model_keeps_the_order": false, "magnon_bandwidth_meV": null, "mean_spins_with_what_they_induce_μB": {"Ti": 0.48}, "chief_couplings": [{"pair": "Ti–Ti", "distance_Å": 2.95, "neighbours": 4, "spins": "parallel", "J_meV": -1.94}, {"pair": "Ti–Ti", "distance_Å": 2.95, "neighbours": 4, "spins": "opposed", "J_meV": -0.23}, {"pair": "Ti–Ti", "distance_Å": 4.17, "neighbours": 4, "spins": "opposed", "J_meV": -4.73}, {"pair": "Ti–Ti", "distance_Å": 4.17, "neighbours": 2, "spins": "opposed", "J_meV": 0.24}, {"pair": "Ti–Ti", "distance_Å": 5.1, "neighbours": 4, "spins": "parallel", "J_meV": 0.77}, {"pair": "Ti–Ti", "distance_Å": 5.1, "neighbours": 12, "spins": "67% opposed", "J_meV": 0.37}, {"pair": "Ti–Ti", "distance_Å": 5.89, "neighbours": 8, "spins": "parallel", "J_meV": 1.02}, {"pair": "Ti–Ti", "distance_Å": 5.89, "neighbours": 4, "spins": "parallel", "J_meV": -0.45}, {"pair": "Ti–Ti", "distance_Å": 7.22, "neighbours": 2, "spins": "opposed", "J_meV": 1.63}, {"pair": "Ti–Ti", "distance_Å": 7.22, "neighbours": 6, "spins": "opposed", "J_meV": 0.83}, {"pair": "Ti–Ti", "distance_Å": 7.8, "neighbours": 24, "spins": "67% opposed", "J_meV": -0.21}, {"pair": "Ti–Ti", "distance_Å": 7.8, "neighbours": 8, "spins": "parallel", "J_meV": -0.09}, {"pair": "Ti–Ti", "distance_Å": 8.33, "neighbours": 4, "spins": "parallel", "J_meV": 0.48}, {"pair": "Ti–Ti", "distance_Å": 8.33, "neighbours": 2, "spins": "parallel", "J_meV": -0.11}]}, "ground_state": {"method": "r²SCAN", "program": "dft", "energy_above_hull_meV_per_atom": 0, "magnetic_order": "antiferromagnetic", "kind_of_order_is_decided_in_this_method": false}, "notes_on_the_results": {"notes": ["In this calculation it is a metal.", "All of one atom's couplings add up to: Ti +12.0 meV. In such a sum each counts as positive where it favours this order. The model fades them out between 12 and 24 Å, and each sum is of the faded ones, though the chief couplings are given whole. Pairs that the crystal's symmetry relates have different couplings in this order, which no Heisenberg model on a rigid lattice would give. One cause may be that the order strains the cell, so that the pairs' lengths differ from those listed by up to 0.03 Å. The couplings are therefore averaged, and then add up to: Ti +20.1 meV. In the model, parallel spins lie 11 meV per spin above this order, with the structure held.", "In the model this order is stable against every small turn, so no spiral, canting or other order lies lower. That is for the averaged couplings. With those that were calculated, a small turn lowers this order's energy markedly, so a canted state or another order may lie lower.", "In a classical Monte Carlo (UppASD) it orders at 43 K, against 78 K in mean field. Moments this small change their size as they turn, which the model leaves out, so the temperatures may be wrong by a factor of two or more. Couplings that oppose this order cancel 60% of those that favour it. The Monte Carlo's figure is sensitive to errors in that share.", "Magnons, by UppASD's linear spin-wave theory without anisotropy: their band is 123 meV wide, and the lowest branch's long waves travel at up to 19 km/s. Another branch, with little or no gap, reaches 38 km/s, by the same theory in our own scripts. The second is taken as the magnons' speed. But the long waves depend too much on distant couplings for that to be given as a value. The higher magnons would be broadened by the electrons' spin flips. The model holds these small moments at a fixed size, so its magnons may be far off.", "Since the couplings that were calculated leave this order far from stable, neither its ordering temperatures nor its magnons count as values.", "The response is on a k-mesh of 729 points, with a smearing of 0.1 eV.", "A metal's distant couplings converge slowly. In our test on 142 metals of up to 16 atoms, by the force theorem, a k-mesh 1.5 times as fine, with the couplings faded out by 36 Å, changed the mean-field temperature by a median 1%. It changed those stiffnesses and magnon speeds that we would give as values by a median 3%, and one in ten by over 14%, and it reversed the order's stability against small turns in 9 of the metals.", "The state that began with all its spins parallel has moments of quite other sizes, and lies 2.7 meV per spin above this order in r²SCAN, which is far less than in the model. The long magnons' speed rests on that energy, so the model's is doubtful.", "The remaining notes are on the crystal's structure and ground state.", "The magnetic order is undecided, since the lowest states are too close to rank with confidence. DFT often gives a metal weak moments that the real one lacks, so this one's may not be real.", "In its magnetic order, a distortion strains the crystal by up to 0.4%, which is averaged out in the structure that is given."]}, "run_times": {"this_property": ["r²SCAN single point (10 atoms, 5×5×5 k-mesh, spin-polarised, light settings): 7 s on 4 vCPUs (AMD EPYC).", "r²SCAN single point with exchange couplings (10 atoms, 9×9×9 k-mesh, spin-polarised): 28 min on 16 vCPUs (Intel Xeon).", "UppASD, classical Heisenberg Monte Carlo temperature scan with the model's ground state and spin waves (6 spins and 7,062 couplings per cell, supercells of some thousands of spins): 14 min on 4 vCPUs (AMD EPYC).", "Together these used 8.3 vCPU-hours."]}}